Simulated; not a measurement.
{"material": "amorphous Al₀.₉Si₀.₁O₀.₉₄N₀.₄ on GaN", "family": "amorphous insulators on GaN and silicon carbide", "design": {"channel": "GaN", "host": "Al", "guest": "Si", "share": 0.1, "nitrogen": 0.3}, "what": "one periodic stack of amorphous Al₀.₉Si₀.₁O₀.₉₄N₀.₄ and GaN(0001), with two interfaces", "formula": "Al52Ga120H18N146O60Si6", "method": "Quenched from the melt with the learned potential PET-MAD, and partly relaxed in r²SCAN with the channel's inner planes held. The barriers use this stack's line-up, HSE06 edges for the channel, and dielectric-dependent PBE0 edges for the vibrating glass. The channel is two mirrored halves, whose backs are capped with hydrogen and face each other across a gap.", "check_against_measurements": {"summary": "Barriers for holes were compared with 18 photoemission values from three groups, mostly of simple oxides on GaN. A change of insulator within one group's values was 0.63 eV off, against 1.03 eV for predicting no change, but among the metal oxides alone it was hardly better than predicting no change. Barriers for electrons failed the same check (1.6 eV off, no better than no change), and oxynitrides, the interface's own dipole and the other properties are unchecked.", "properties": {"barrier for holes": {"bar": "missed, with an error in a change of 0.63 eV, where 0.5 was allowed and predicting no change gives 1.03", "least_change_taken_as_resolved": "0.65 eV"}}, "failed": {"barrier for electrons": "an error in a change of 1.63 eV, against a bar of 0.50 and 1.60 for predicting no change"}}, "known_limit": "Against 12 measured cases on GaN and SiC, ten of this method's conduction edges were within about 0.8 eV, as often high as low. MgO's was about 3 eV too low, and that of an oxide of Al and Ti 1.5 eV too high. So a change in the barrier for electrons between insulators was no better than predicting none.", "caveats": ["By our own rule, a cell is partly crystallised if its cations' strongest Bragg peak is over half a perfect crystal's. Glassy ones have 0.15 to 0.4 of it, and some lie between.", "The hybrid's gaps of these glasses can miss those of real films by about 2 eV either way. Silica's is 9.9 eV against a measured 8.9 (Afanas'ev and Stesmans, 2000), and MgO's barriers on GaN are 2.3 eV for holes and 0.1 for electrons, against a measured 1.2 and 2.8 (Supardan and colleagues, 2019)."], "against_photoemission": "This very pair wasn't compared. In the check's Al₂O₃ on GaN, the insulator's conduction edge over the channel's valence edge is 0.13 eV above the median of 3 series of measurements (whose values span 0.8 eV), and the barrier for holes is within 0.1 eV of the median of 2 series of measurements (whose values span 0.8 eV). Nitrogen moves the valence edge, and this design may miss by another amount.", "quench_ps": 13.8, "partly_crystallised": false, "strongest_bragg_peak_of_the_cations": 0.224, "barriers_ev": {"electrons": 1.91, "holes": 0.549}, "r2scan_gap_at_one_k_point_ev": 1.503, "largest_force_left_ev_angstrom": 0.053, "structure_from_learned_potential": {"lattice_angstrom": [[9.567, 5.524, 0.0], [-9.567, 5.524, 0.0], [0.0, 0.0, 45.949]], "sites_fractional": [["Ga", 0.9991, 0.4932, 0.6107], ["Ga", 0.1652, 0.8261, 0.61], ["Ga", 0.9998, 0.9932, 0.61], ["Ga", 0.1687, 0.331, 0.6111], ["Ga", 0.3374, 0.669, 0.6102], ["Ga", 0.3318, 0.1638, 0.6085], ["Ga", 0.5064, 0.5039, 0.6088], ["Ga", 0.664, 0.8353, 0.6073], ["Ga", 0.4981, 0.9998, 0.612], ["Ga", 0.6675, 0.3267, 0.6106], ["Ga", 0.8331, 0.6593, 0.6111], ["Ga", 0.837, 0.1617, 0.61], ["N", 0.1671, 0.6606, 0.5964], ["N", 0.3307, 0.9961, 0.5966], ["N", 0.1655, 0.1638, 0.5962], ["N", 0.3359, 0.4996, 0.5971], ["N", 0.4973, 0.8347, 0.5953], ["N", 0.5025, 0.3329, 0.5972], ["N", 0.6717, 0.6698, 0.5962], ["N", 0.8357, 0.9962, 0.5955], ["N", 0.6681, 0.1616, 0.5971], ["N", 0.8317, 0.4933, 0.5965], ["N", 0.9989, 0.826, 0.5963], ["N", 0.0026, 0.3295, 0.5961], ["Ga", 0.1666, 0.6657, 0.554], ["Ga", 0.3331, 0.9988, 0.554], ["Ga", 0.166, 0.1665, 0.5539], ["Ga", 0.333, 0.5, 0.5541], ["Ga", 0.499, 0.8338, 0.5534], ["Ga", 0.5008, 0.3334, 0.5539], ["Ga", 0.6682, 0.6675, 0.5536], ["Ga", 0.8343, 0.0002, 0.5534], ["Ga", 0.6669, 0.1656, 0.5543], ["Ga", 0.8334, 0.4993, 0.5541], ["Ga", 0.9997, 0.8323, 0.554], ["Ga", 0.0004, 0.333, 0.554], ["N", 0.0, 0.5, 0.5402], ["N", 0.1667, 0.8333, 0.5402], ["N", 0.0, 0.0, 0.5402], ["N", 0.1667, 0.3333, 0.5402], ["N", 0.3333, 0.6667, 0.5402], ["N", 0.3333, 0.1667, 0.5402], ["N", 0.5, 0.5, 0.5402], ["N", 0.6667, 0.8333, 0.5402], ["N", 0.5, 0.0, 0.5402], ["N", 0.6667, 0.3333, 0.5402], ["N", 0.8333, 0.6667, 0.5402], ["N", 0.8333, 0.1667, 0.5402], ["Ga", 0.0, 0.5, 0.4976], ["Ga", 0.1667, 0.8333, 0.4976], ["Ga", 0.0, 0.0, 0.4976], ["Ga", 0.1667, 0.3333, 0.4976], ["Ga", 0.3333, 0.6667, 0.4976], ["Ga", 0.3333, 0.1667, 0.4976], ["Ga", 0.5, 0.5, 0.4976], ["Ga", 0.6667, 0.8333, 0.4976], ["Ga", 0.5, 0.0, 0.4976], ["Ga", 0.6667, 0.3333, 0.4976], ["Ga", 0.8333, 0.6667, 0.4976], ["Ga", 0.8333, 0.1667, 0.4976], ["N", 0.1667, 0.6667, 0.4837], ["N", 0.3333, 1.0, 0.4837], ["N", 0.1667, 0.1667, 0.4837], ["N", 0.3333, 0.5, 0.4837], ["N", 0.5, 0.8333, 0.4837], ["N", 0.5, 0.3333, 0.4837], ["N", 0.6667, 0.6667, 0.4837], ["N", 0.8333, 1.0, 0.4837], ["N", 0.6667, 0.1667, 0.4837], ["N", 0.8333, 0.5, 0.4837], ["N", 0.0, 0.8333, 0.4837], ["N", 1.0, 0.3333, 0.4837], ["Ga", 0.1667, 0.6667, 0.4411], ["Ga", 0.3333, 1.0, 0.4411], ["Ga", 0.1667, 0.1667, 0.4411], ["Ga", 0.3333, 0.5, 0.4411], ["Ga", 0.5, 0.8333, 0.4411], ["Ga", 0.5, 0.3333, 0.4411], ["Ga", 0.6667, 0.6667, 0.4411], ["Ga", 0.8333, 1.0, 0.4411], ["Ga", 0.6667, 0.1667, 0.4411], ["Ga", 0.8333, 0.5, 0.4411], ["Ga", 0.0, 0.8333, 0.4411], ["Ga", 1.0, 0.3333, 0.4411], ["N", 0.0, 0.5, 0.4271], ["N", 0.1667, 0.8333, 0.4271], ["N", 0.0, 0.0, 0.4271], ["N", 0.1667, 0.3333, 0.4271], ["N", 0.3333, 0.6667, 0.4271], ["N", 0.3333, 0.1667, 0.4271], ["N", 0.5, 0.5, 0.4271], ["N", 0.6667, 0.8333, 0.4271], ["N", 0.5, 0.0, 0.4271], ["N", 0.6667, 0.3333, 0.4271], ["N", 0.8333, 0.6667, 0.4271], ["N", 0.8333, 0.1667, 0.4271], ["Ga", 0.0, 0.5, 0.3845], ["Ga", 0.1667, 0.8333, 0.3845], ["Ga", 0.0, 0.0, 0.3845], ["Ga", 0.1667, 0.3333, 0.3845], ["Ga", 0.3333, 0.6667, 0.3845], ["Ga", 0.3333, 0.1667, 0.3845], ["Ga", 0.5, 0.5, 0.3845], ["Ga", 0.6667, 0.8333, 0.3845], ["Ga", 0.5, 0.0, 0.3845], ["Ga", 0.6667, 0.3333, 0.3845], ["Ga", 0.8333, 0.6667, 0.3845], ["Ga", 0.8333, 0.1667, 0.3845], ["N", 0.1667, 0.6667, 0.3706], ["N", 0.3333, 1.0, 0.3706], ["N", 0.1667, 0.1667, 0.3706], ["N", 0.3333, 0.5, 0.3706], ["N", 0.5, 0.8333, 0.3706], ["N", 0.5, 0.3333, 0.3706], ["N", 0.6667, 0.6667, 0.3706], ["N", 0.8333, 1.0, 0.3706], ["N", 0.6667, 0.1667, 0.3706], ["N", 0.8333, 0.5, 0.3706], ["N", 0.0, 0.8333, 0.3706], ["N", 1.0, 0.3333, 0.3706], ["H", 0.3333, 1.0, 0.3484], ["H", 0.1667, 0.1667, 0.3484], ["H", 0.3333, 0.5, 0.3484], ["H", 0.5, 0.8333, 0.3484], ["H", 0.6667, 0.6667, 0.3484], ["H", 0.6667, 0.1667, 0.3484], ["H", 0.8333, 0.5, 0.3484], ["H", 0.0, 0.8333, 0.3484], ["H", 1.0, 0.3333, 0.3484], ["Ga", 0.0066, 0.5072, 0.9982], ["Ga", 0.1723, 0.8414, 0.9985], ["Ga", 0.0029, 0.0052, 0.9979], ["Ga", 0.165, 0.3358, 0.9987], ["Ga", 0.3326, 0.6686, 0.0024], ["Ga", 0.3376, 0.1729, 0.0028], ["Ga", 0.5005, 0.4985, 0.999], ["Ga", 0.6622, 0.8352, 0.0005], ["Ga", 0.5065, 0.0075, 0.0008], ["Ga", 0.6712, 0.3373, 0.9995], ["Ga", 0.8339, 0.6746, 0.0003], ["Ga", 0.8321, 0.1709, 0.9995], ["N", 0.1668, 0.6723, 0.0144], ["N", 0.3373, 0.0051, 0.0143], ["N", 0.1673, 0.1694, 0.0143], ["N", 0.3354, 0.5007, 0.0132], ["N", 0.5002, 0.8371, 0.0152], ["N", 0.5067, 0.3391, 0.0144], ["N", 0.6641, 0.6681, 0.0135], ["N", 0.833, 0.0019, 0.0124], ["N", 0.671, 0.1739, 0.0148], ["N", 0.8375, 0.5069, 0.0117], ["N", 0.0027, 0.839, 0.0134], ["N", 0.9986, 0.3376, 0.0134], ["Ga", 0.166, 0.6674, 0.0565], ["Ga", 0.3335, 0.9998, 0.0566], ["Ga", 0.1659, 0.1667, 0.0564], ["Ga", 0.3335, 0.4993, 0.0562], ["Ga", 0.5003, 0.834, 0.0571], ["Ga", 0.5015, 0.3345, 0.0568], ["Ga", 0.666, 0.6666, 0.0563], ["Ga", 0.834, 0.0005, 0.0558], ["Ga", 0.6675, 0.1676, 0.0568], ["Ga", 0.8344, 0.5008, 0.0556], ["Ga", 0.0011, 0.8348, 0.056], ["Ga", 1.0, 0.3341, 0.0559], ["N", 0.0, 0.5, 0.0705], ["N", 0.1667, 0.8333, 0.0705], ["N", 0.0, 0.0, 0.0705], ["N", 0.1667, 0.3333, 0.0705], ["N", 0.3333, 0.6667, 0.0705], ["N", 0.3333, 0.1667, 0.0705], ["N", 0.5, 0.5, 0.0705], ["N", 0.6667, 0.8333, 0.0705], ["N", 0.5, 0.0, 0.0705], ["N", 0.6667, 0.3333, 0.0705], ["N", 0.8333, 0.6667, 0.0705], ["N", 0.8333, 0.1667, 0.0705], ["Ga", 0.0, 0.5, 0.113], ["Ga", 0.1667, 0.8333, 0.113], ["Ga", 0.0, 0.0, 0.113], ["Ga", 0.1667, 0.3333, 0.113], ["Ga", 0.3333, 0.6667, 0.113], ["Ga", 0.3333, 0.1667, 0.113], ["Ga", 0.5, 0.5, 0.113], ["Ga", 0.6667, 0.8333, 0.113], ["Ga", 0.5, 0.0, 0.113], ["Ga", 0.6667, 0.3333, 0.113], ["Ga", 0.8333, 0.6667, 0.113], ["Ga", 0.8333, 0.1667, 0.113], ["N", 0.1667, 0.6667, 0.127], ["N", 0.3333, 1.0, 0.127], ["N", 0.1667, 0.1667, 0.127], ["N", 0.3333, 0.5, 0.127], ["N", 0.5, 0.8333, 0.127], ["N", 0.5, 0.3333, 0.127], ["N", 0.6667, 0.6667, 0.127], ["N", 0.8333, 1.0, 0.127], ["N", 0.6667, 0.1667, 0.127], ["N", 0.8333, 0.5, 0.127], ["N", 0.0, 0.8333, 0.127], ["N", 1.0, 0.3333, 0.127], ["Ga", 0.1667, 0.6667, 0.1696], ["Ga", 0.3333, 1.0, 0.1696], ["Ga", 0.1667, 0.1667, 0.1696], ["Ga", 0.3333, 0.5, 0.1696], ["Ga", 0.5, 0.8333, 0.1696], ["Ga", 0.5, 0.3333, 0.1696], ["Ga", 0.6667, 0.6667, 0.1696], ["Ga", 0.8333, 1.0, 0.1696], ["Ga", 0.6667, 0.1667, 0.1696], ["Ga", 0.8333, 0.5, 0.1696], ["Ga", 0.0, 0.8333, 0.1696], ["Ga", 1.0, 0.3333, 0.1696], ["N", 0.0, 0.5, 0.1835], ["N", 0.1667, 0.8333, 0.1835], ["N", 0.0, 0.0, 0.1835], ["N", 0.1667, 0.3333, 0.1835], ["N", 0.3333, 0.6667, 0.1835], ["N", 0.3333, 0.1667, 0.1835], ["N", 0.5, 0.5, 0.1835], ["N", 0.6667, 0.8333, 0.1835], ["N", 0.5, 0.0, 0.1835], ["N", 0.6667, 0.3333, 0.1835], ["N", 0.8333, 0.6667, 0.1835], ["N", 0.8333, 0.1667, 0.1835], ["Ga", 0.0, 0.5, 0.2261], ["Ga", 0.1667, 0.8333, 0.2261], ["Ga", 0.0, 0.0, 0.2261], ["Ga", 0.1667, 0.3333, 0.2261], ["Ga", 0.3333, 0.6667, 0.2261], ["Ga", 0.3333, 0.1667, 0.2261], ["Ga", 0.5, 0.5, 0.2261], ["Ga", 0.6667, 0.8333, 0.2261], ["Ga", 0.5, 0.0, 0.2261], ["Ga", 0.6667, 0.3333, 0.2261], ["Ga", 0.8333, 0.6667, 0.2261], ["Ga", 0.8333, 0.1667, 0.2261], ["N", 0.1667, 0.6667, 0.24], ["N", 0.3333, 1.0, 0.24], ["N", 0.1667, 0.1667, 0.24], ["N", 0.3333, 0.5, 0.24], ["N", 0.5, 0.8333, 0.24], ["N", 0.5, 0.3333, 0.24], ["N", 0.6667, 0.6667, 0.24], ["N", 0.8333, 1.0, 0.24], ["N", 0.6667, 0.1667, 0.24], ["N", 0.8333, 0.5, 0.24], ["N", 0.0, 0.8333, 0.24], ["N", 1.0, 0.3333, 0.24], ["H", 0.3333, 1.0, 0.2622], ["H", 0.1667, 0.1667, 0.2622], ["H", 0.3333, 0.5, 0.2622], ["H", 0.5, 0.8333, 0.2622], ["H", 0.6667, 0.6667, 0.2622], ["H", 0.6667, 0.1667, 0.2622], ["H", 0.8333, 0.5, 0.2622], ["H", 0.0, 0.8333, 0.2622], ["H", 1.0, 0.3333, 0.2622], ["O", 0.7325, 0.764, 0.8082], ["Al", 0.4793, 0.4037, 0.7722], ["Al", 0.2572, 0.0216, 0.7152], ["O", 0.351, 0.2042, 0.9623], ["Al", 0.2512, 0.5665, 0.8778], ["Al", 0.1916, 0.1828, 0.9473], ["Al", 0.8607, 0.1839, 0.7296], ["O", 0.8682, 0.486, 0.7058], ["N", 0.7672, 0.9758, 0.855], ["N", 0.0042, 0.9836, 0.6516], ["N", 0.1433, 0.3122, 0.9586], ["N", 0.1738, 0.851, 0.9567], ["Al", 0.8887, 0.3504, 0.7905], ["O", 0.0108, 0.1767, 0.7482], ["O", 0.4973, 0.568, 0.7823], ["O", 0.6604, 0.3087, 0.6521], ["Al", 0.4862, 0.164, 0.6667], ["O", 0.4779, 0.7639, 0.8093], ["Al", 0.4367, 0.1744, 0.8796], ["O", 0.075, 0.8507, 0.7005], ["Si", 0.9607, 0.716, 0.8782], ["Al", 0.0857, 0.4109, 0.9363], ["Al", 0.0619, 0.701, 0.7873], ["Al", 0.3527, 0.5093, 0.6647], ["N", 0.8828, 0.8195, 0.8675], ["O", 0.8274, 0.3554, 0.8311], ["Al", 0.0065, 0.3204, 0.6656], ["Al", 0.8344, 0.9783, 0.6661], ["Al", 0.6572, 0.1705, 0.9392], ["Al", 0.5049, 0.7263, 0.7707], ["O", 0.6967, 0.0103, 0.7946], ["N", 0.1805, 0.6064, 0.7036], ["O", 0.0092, 0.292, 0.7975], ["O", 0.6315, 0.6961, 0.9077], ["O", 0.8855, 0.5289, 0.8804], ["O", 0.3252, 0.0945, 0.811], ["Al", 0.9735, 0.5206, 0.839], ["Si", 0.6724, 0.6124, 0.6722], ["O", 0.0466, 0.5254, 0.958], ["O", 0.8879, 0.3447, 0.7516], ["O", 0.6805, 0.2348, 0.7902], ["N", 0.7415, 0.7769, 0.6852], ["Al", 0.651, 0.3098, 0.8228], ["Al", 0.3031, 0.7121, 0.8255], ["O", 0.3621, 0.009, 0.8621], ["O", 0.2405, 0.3174, 0.8074], ["N", 0.825, 0.6345, 0.6531], ["N", 0.353, 0.8399, 0.9185], ["N", 0.3824, 0.7303, 0.7439], ["Al", 0.1612, 0.6459, 0.6656], ["O", 0.464, 0.9882, 0.7705], ["N", 0.6712, 0.0858, 0.7383], ["Al", 0.1482, 0.308, 0.7696], ["Al", 0.3088, 0.9787, 0.7827], ["Al", 0.7291, 0.4914, 0.7245], ["O", 0.3568, 0.7433, 0.863], ["Al", 0.9032, 0.789, 0.8256], ["Al", 0.9276, 0.115, 0.9402], ["O", 0.3351, 0.464, 0.886], ["Si", 0.6355, 0.0854, 0.7739], ["Al", 0.8624, 0.1571, 0.8861], ["Al", 0.2969, 0.5507, 0.7247], ["N", 0.1844, 0.3342, 0.6537], ["Al", 0.1942, 0.6935, 0.9405], ["O", 0.828, 0.7191, 0.9603], ["Al", 0.0074, 0.0546, 0.7244], ["N", 0.8447, 0.0239, 0.7053], ["O", 0.3339, 0.9005, 0.7144], ["N", 0.5195, 0.0086, 0.96], ["O", 0.5548, 0.864, 0.6979], ["Al", 0.2174, 0.2726, 0.8821], ["O", 0.82, 0.0038, 0.9101], ["O", 0.8101, 0.1591, 0.9584], ["O", 0.5235, 0.5542, 0.6492], ["O", 0.1696, 0.5579, 0.9113], ["O", 0.5783, 0.3852, 0.7452], ["O", 0.8791, 0.1557, 0.6494], ["N", 0.6637, 0.7963, 0.7478], ["Al", 0.3541, 0.2597, 0.822], ["O", 0.3324, 0.1655, 0.6495], ["O", 0.2217, 0.1787, 0.9107], ["O", 0.5719, 0.5999, 0.8527], ["O", 0.5952, 0.4293, 0.9041], ["N", 0.0493, 0.2073, 0.8605], ["O", 0.1367, 0.8039, 0.8699], ["O", 0.3311, 0.6877, 0.9625], ["Al", 0.0036, 0.8413, 0.9449], ["O", 0.8174, 0.6498, 0.742], ["Al", 0.7531, 0.8509, 0.8863], ["O", 0.3267, 0.3253, 0.7504], ["O", 0.6156, 0.7977, 0.9593], ["O", 0.5987, 0.2766, 0.8597], ["Al", 0.821, 0.4657, 0.668], ["O", 0.1631, 0.117, 0.7024], ["O", 0.1273, 0.7797, 0.6499], ["O", 0.372, 0.4776, 0.7018], ["N", 0.9949, 0.4777, 0.6521], ["O", 0.9389, 0.7621, 0.7888], ["O", 0.062, 0.9662, 0.8295], ["N", 0.475, 0.1581, 0.9177], ["Al", 0.5003, 0.9315, 0.7305], ["Al", 0.515, 0.3224, 0.9399], ["Al", 0.992, 0.8135, 0.6661], ["N", 0.4814, 0.9976, 0.6539], ["O", 0.3387, 0.2453, 0.8602], ["Al", 0.3116, 0.8543, 0.8822], ["N", 0.0176, 0.0164, 0.9553], ["O", 0.2289, 0.0003, 0.7524], ["O", 0.941, 0.6641, 0.8392], ["O", 0.9714, 0.3149, 0.7025], ["Al", 0.1713, 0.154, 0.6644], ["N", 0.3541, 0.6864, 0.6533], ["Si", 0.2398, 0.7386, 0.7294], ["Al", 0.7233, 0.3741, 0.8881], ["O", 0.9737, 0.7477, 0.913], ["O", 0.166, 0.4537, 0.7493], ["N", 0.2255, 0.8181, 0.8084], ["Si", 0.706, 0.8563, 0.7133], ["Al", 0.528, 0.5341, 0.8872], ["Si", 0.5046, 0.861, 0.6633], ["N", 0.5397, 0.3877, 0.8094], ["Al", 0.6643, 0.8909, 0.8219], ["Al", 0.4785, 0.8342, 0.9469], ["Al", 0.4491, 0.3546, 0.7156], ["Al", 0.963, 0.0153, 0.8532], ["Al", 0.1077, 0.3354, 0.8293], ["O", 0.6599, 0.3183, 0.9583], ["O", 0.539, 0.4957, 0.9574], ["O", 0.9878, 0.5311, 0.7985], ["Al", 0.3636, 0.9933, 0.9395], ["O", 0.6537, 0.8895, 0.6462], ["O", 0.9924, 0.2612, 0.9136], ["N", 0.1523, 0.5185, 0.8421], ["Al", 0.5816, 0.5774, 0.8166], ["N", 0.0939, 0.6949, 0.7481], ["O", 0.4207, 0.1778, 0.702], ["O", 0.7511, 0.234, 0.9021], ["Al", 0.8077, 0.7789, 0.7658], ["Al", 0.6593, 0.6719, 0.9457], ["Al", 0.0128, 0.4688, 0.7264], ["O", 0.9547, 0.906, 0.745], ["Al", 0.9974, 0.7772, 0.7345], ["Al", 0.2126, 0.9402, 0.8368], ["N", 0.617, 0.4712, 0.6933]]}, "structure_after_r2scan": {"lattice_angstrom": [[9.567, 5.524, 0.0], [-9.567, 5.524, 0.0], [0.0, 0.0, 45.949]], "sites_fractional": [["Ga", 0.9993, 0.4936, 0.6111], ["Ga", 0.1655, 0.8262, 0.6103], ["Ga", 0.9997, 0.9933, 0.6105], ["Ga", 0.1687, 0.3312, 0.6116], ["Ga", 0.338, 0.6695, 0.6107], ["Ga", 0.332, 0.1642, 0.609], ["Ga", 0.5063, 0.5041, 0.6093], ["Ga", 0.664, 0.836, 0.6079], ["Ga", 0.4984, 1.0, 0.6126], ["Ga", 0.6676, 0.327, 0.611], ["Ga", 0.8328, 0.6592, 0.6115], ["Ga", 0.8372, 0.1618, 0.6106], ["N", 0.1677, 0.6613, 0.5966], ["N", 0.3312, 0.9965, 0.5968], ["N", 0.1658, 0.1642, 0.5965], ["N", 0.3361, 0.4999, 0.5973], ["N", 0.4977, 0.8351, 0.5955], ["N", 0.5027, 0.3334, 0.5974], ["N", 0.6715, 0.6702, 0.5966], ["N", 0.8356, 0.9967, 0.5957], ["N", 0.6686, 0.1621, 0.5974], ["N", 0.832, 0.4937, 0.5967], ["N", 0.999, 0.8261, 0.5966], ["N", 0.0025, 0.3296, 0.5964], ["Ga", 0.1667, 0.6657, 0.5543], ["Ga", 0.3331, 0.9989, 0.5543], ["Ga", 0.1661, 0.1666, 0.5541], ["Ga", 0.333, 0.5, 0.5544], ["Ga", 0.499, 0.8339, 0.5536], ["Ga", 0.5009, 0.3335, 0.5542], ["Ga", 0.6682, 0.6676, 0.5539], ["Ga", 0.8342, 0.0003, 0.5537], ["Ga", 0.6669, 0.1656, 0.5546], ["Ga", 0.8334, 0.4992, 0.5543], ["Ga", 0.9997, 0.8323, 0.5543], ["Ga", 0.0005, 0.333, 0.5543], ["N", 0.0, 0.5, 0.5402], ["N", 0.1667, 0.8333, 0.5402], ["N", 0.0, 0.0, 0.5402], ["N", 0.1667, 0.3333, 0.5402], ["N", 0.3333, 0.6667, 0.5402], ["N", 0.3333, 0.1667, 0.5402], ["N", 0.5, 0.5, 0.5402], ["N", 0.6667, 0.8333, 0.5402], ["N", 0.5, 0.0, 0.5402], ["N", 0.6667, 0.3333, 0.5402], ["N", 0.8333, 0.6667, 0.5402], ["N", 0.8333, 0.1667, 0.5402], ["Ga", 0.0, 0.5, 0.4976], ["Ga", 0.1667, 0.8333, 0.4976], ["Ga", 0.0, 0.0, 0.4976], ["Ga", 0.1667, 0.3333, 0.4976], ["Ga", 0.3333, 0.6667, 0.4976], ["Ga", 0.3333, 0.1667, 0.4976], ["Ga", 0.5, 0.5, 0.4976], ["Ga", 0.6667, 0.8333, 0.4976], ["Ga", 0.5, 0.0, 0.4976], ["Ga", 0.6667, 0.3333, 0.4976], ["Ga", 0.8333, 0.6667, 0.4976], ["Ga", 0.8333, 0.1667, 0.4976], ["N", 0.1667, 0.6667, 0.4837], ["N", 0.3333, 1.0, 0.4837], ["N", 0.1667, 0.1667, 0.4837], ["N", 0.3333, 0.5, 0.4837], ["N", 0.5, 0.8333, 0.4837], ["N", 0.5, 0.3333, 0.4837], ["N", 0.6667, 0.6667, 0.4837], ["N", 0.8333, 1.0, 0.4837], ["N", 0.6667, 0.1667, 0.4837], ["N", 0.8333, 0.5, 0.4837], ["N", 0.0, 0.8333, 0.4837], ["N", 1.0, 0.3333, 0.4837], ["Ga", 0.1667, 0.6667, 0.4411], ["Ga", 0.3333, 1.0, 0.4411], ["Ga", 0.1667, 0.1667, 0.4411], ["Ga", 0.3333, 0.5, 0.4411], ["Ga", 0.5, 0.8333, 0.4411], ["Ga", 0.5, 0.3333, 0.4411], ["Ga", 0.6667, 0.6667, 0.4411], ["Ga", 0.8333, 1.0, 0.4411], ["Ga", 0.6667, 0.1667, 0.4411], ["Ga", 0.8333, 0.5, 0.4411], ["Ga", 0.0, 0.8333, 0.4411], ["Ga", 1.0, 0.3333, 0.4411], ["N", 0.0, 0.5, 0.4271], ["N", 0.1667, 0.8333, 0.4271], ["N", 0.0, 0.0, 0.4271], ["N", 0.1667, 0.3333, 0.4271], ["N", 0.3333, 0.6667, 0.4271], ["N", 0.3333, 0.1667, 0.4271], ["N", 0.5, 0.5, 0.4271], ["N", 0.6667, 0.8333, 0.4271], ["N", 0.5, 0.0, 0.4271], ["N", 0.6667, 0.3333, 0.4271], ["N", 0.8333, 0.6667, 0.4271], ["N", 0.8333, 0.1667, 0.4271], ["Ga", 0.0, 0.5, 0.3845], ["Ga", 0.1667, 0.8333, 0.3845], ["Ga", 0.0, 0.0, 0.3845], ["Ga", 0.1667, 0.3333, 0.3845], ["Ga", 0.3333, 0.6667, 0.3845], ["Ga", 0.3333, 0.1667, 0.3845], ["Ga", 0.5, 0.5, 0.3845], ["Ga", 0.6667, 0.8333, 0.3845], ["Ga", 0.5, 0.0, 0.3845], ["Ga", 0.6667, 0.3333, 0.3845], ["Ga", 0.8333, 0.6667, 0.3845], ["Ga", 0.8333, 0.1667, 0.3845], ["N", 0.1667, 0.6667, 0.3706], ["N", 0.3333, 1.0, 0.3706], ["N", 0.1667, 0.1667, 0.3706], ["N", 0.3333, 0.5, 0.3706], ["N", 0.5, 0.8333, 0.3706], ["N", 0.5, 0.3333, 0.3706], ["N", 0.6667, 0.6667, 0.3706], ["N", 0.8333, 1.0, 0.3706], ["N", 0.6667, 0.1667, 0.3706], ["N", 0.8333, 0.5, 0.3706], ["N", 0.0, 0.8333, 0.3706], ["N", 1.0, 0.3333, 0.3706], ["H", 0.3333, 1.0, 0.3484], ["H", 0.1667, 0.1667, 0.3484], ["H", 0.3333, 0.5, 0.3484], ["H", 0.5, 0.8333, 0.3484], ["H", 0.6667, 0.6667, 0.3484], ["H", 0.6667, 0.1667, 0.3484], ["H", 0.8333, 0.5, 0.3484], ["H", 0.0, 0.8333, 0.3484], ["H", 1.0, 0.3333, 0.3484], ["Ga", 0.0041, 0.5053, 0.9985], ["Ga", 0.1701, 0.8397, 0.9988], ["Ga", 0.9999, 0.0036, 0.9983], ["Ga", 0.161, 0.3335, 0.9985], ["Ga", 0.3302, 0.667, 0.0025], ["Ga", 0.3351, 0.1729, 0.0029], ["Ga", 0.4987, 0.4973, 0.9993], ["Ga", 0.6597, 0.8333, 0.0007], ["Ga", 0.5035, 0.0052, 0.0007], ["Ga", 0.6679, 0.3352, 0.9996], ["Ga", 0.8318, 0.6732, 0.0005], ["Ga", 0.8292, 0.1694, 0.9998], ["N", 0.1649, 0.6708, 0.0146], ["N", 0.3354, 0.0049, 0.0143], ["N", 0.1647, 0.1684, 0.0146], ["N", 0.3328, 0.4987, 0.0131], ["N", 0.4978, 0.8353, 0.0153], ["N", 0.5048, 0.338, 0.0148], ["N", 0.6624, 0.6671, 0.0139], ["N", 0.8303, 0.0005, 0.0127], ["N", 0.6679, 0.172, 0.0149], ["N", 0.8349, 0.5052, 0.0118], ["N", 0.0006, 0.8374, 0.0136], ["N", 0.996, 0.3363, 0.0138], ["Ga", 0.1658, 0.6673, 0.0565], ["Ga", 0.3334, 0.9999, 0.0565], ["Ga", 0.1657, 0.1668, 0.0565], ["Ga", 0.3332, 0.499, 0.056], ["Ga", 0.5, 0.8339, 0.0571], ["Ga", 0.5013, 0.3344, 0.0568], ["Ga", 0.6658, 0.6665, 0.0564], ["Ga", 0.8335, 0.0003, 0.0558], ["Ga", 0.6671, 0.1674, 0.0567], ["Ga", 0.8341, 0.5006, 0.0556], ["Ga", 0.0008, 0.8346, 0.056], ["Ga", 0.9996, 0.3339, 0.056], ["N", 0.0, 0.5, 0.0705], ["N", 0.1667, 0.8333, 0.0705], ["N", 0.0, 0.0, 0.0705], ["N", 0.1667, 0.3333, 0.0705], ["N", 0.3333, 0.6667, 0.0705], ["N", 0.3333, 0.1667, 0.0705], ["N", 0.5, 0.5, 0.0705], ["N", 0.6667, 0.8333, 0.0705], ["N", 0.5, 0.0, 0.0705], ["N", 0.6667, 0.3333, 0.0705], ["N", 0.8333, 0.6667, 0.0705], ["N", 0.8333, 0.1667, 0.0705], ["Ga", 0.0, 0.5, 0.113], ["Ga", 0.1667, 0.8333, 0.113], ["Ga", 0.0, 0.0, 0.113], ["Ga", 0.1667, 0.3333, 0.113], ["Ga", 0.3333, 0.6667, 0.113], ["Ga", 0.3333, 0.1667, 0.113], ["Ga", 0.5, 0.5, 0.113], ["Ga", 0.6667, 0.8333, 0.113], ["Ga", 0.5, 0.0, 0.113], ["Ga", 0.6667, 0.3333, 0.113], ["Ga", 0.8333, 0.6667, 0.113], ["Ga", 0.8333, 0.1667, 0.113], ["N", 0.1667, 0.6667, 0.127], ["N", 0.3333, 1.0, 0.127], ["N", 0.1667, 0.1667, 0.127], ["N", 0.3333, 0.5, 0.127], ["N", 0.5, 0.8333, 0.127], ["N", 0.5, 0.3333, 0.127], ["N", 0.6667, 0.6667, 0.127], ["N", 0.8333, 1.0, 0.127], ["N", 0.6667, 0.1667, 0.127], ["N", 0.8333, 0.5, 0.127], ["N", 0.0, 0.8333, 0.127], ["N", 1.0, 0.3333, 0.127], ["Ga", 0.1667, 0.6667, 0.1696], ["Ga", 0.3333, 1.0, 0.1696], ["Ga", 0.1667, 0.1667, 0.1696], ["Ga", 0.3333, 0.5, 0.1696], ["Ga", 0.5, 0.8333, 0.1696], ["Ga", 0.5, 0.3333, 0.1696], ["Ga", 0.6667, 0.6667, 0.1696], ["Ga", 0.8333, 1.0, 0.1696], ["Ga", 0.6667, 0.1667, 0.1696], ["Ga", 0.8333, 0.5, 0.1696], ["Ga", 0.0, 0.8333, 0.1696], ["Ga", 1.0, 0.3333, 0.1696], ["N", 0.0, 0.5, 0.1835], ["N", 0.1667, 0.8333, 0.1835], ["N", 0.0, 0.0, 0.1835], ["N", 0.1667, 0.3333, 0.1835], ["N", 0.3333, 0.6667, 0.1835], ["N", 0.3333, 0.1667, 0.1835], ["N", 0.5, 0.5, 0.1835], ["N", 0.6667, 0.8333, 0.1835], ["N", 0.5, 0.0, 0.1835], ["N", 0.6667, 0.3333, 0.1835], ["N", 0.8333, 0.6667, 0.1835], ["N", 0.8333, 0.1667, 0.1835], ["Ga", 0.0, 0.5, 0.2261], ["Ga", 0.1667, 0.8333, 0.2261], ["Ga", 0.0, 0.0, 0.2261], ["Ga", 0.1667, 0.3333, 0.2261], ["Ga", 0.3333, 0.6667, 0.2261], ["Ga", 0.3333, 0.1667, 0.2261], ["Ga", 0.5, 0.5, 0.2261], ["Ga", 0.6667, 0.8333, 0.2261], ["Ga", 0.5, 0.0, 0.2261], ["Ga", 0.6667, 0.3333, 0.2261], ["Ga", 0.8333, 0.6667, 0.2261], ["Ga", 0.8333, 0.1667, 0.2261], ["N", 0.1667, 0.6667, 0.24], ["N", 0.3333, 1.0, 0.24], ["N", 0.1667, 0.1667, 0.24], ["N", 0.3333, 0.5, 0.24], ["N", 0.5, 0.8333, 0.24], ["N", 0.5, 0.3333, 0.24], ["N", 0.6667, 0.6667, 0.24], ["N", 0.8333, 1.0, 0.24], ["N", 0.6667, 0.1667, 0.24], ["N", 0.8333, 0.5, 0.24], ["N", 0.0, 0.8333, 0.24], ["N", 1.0, 0.3333, 0.24], ["H", 0.3333, 1.0, 0.2622], ["H", 0.1667, 0.1667, 0.2622], ["H", 0.3333, 0.5, 0.2622], ["H", 0.5, 0.8333, 0.2622], ["H", 0.6667, 0.6667, 0.2622], ["H", 0.6667, 0.1667, 0.2622], ["H", 0.8333, 0.5, 0.2622], ["H", 0.0, 0.8333, 0.2622], ["H", 1.0, 0.3333, 0.2622], ["O", 0.7261, 0.7612, 0.8094], ["Al", 0.4771, 0.4013, 0.7726], ["Al", 0.2569, 0.0214, 0.7161], ["O", 0.3454, 0.211, 0.9629], ["Al", 0.2427, 0.5597, 0.8779], ["Al", 0.1844, 0.1798, 0.9473], ["Al", 0.8585, 0.1827, 0.7301], ["O", 0.8678, 0.4857, 0.7059], ["N", 0.7602, 0.9725, 0.8566], ["N", 0.0039, 0.9833, 0.6521], ["N", 0.1309, 0.3054, 0.9587], ["N", 0.1708, 0.8476, 0.9572], ["Al", 0.8817, 0.3474, 0.7905], ["O", 0.008, 0.1741, 0.7489], ["O", 0.4939, 0.5653, 0.7827], ["O", 0.6601, 0.3094, 0.6524], ["Al", 0.4859, 0.1648, 0.6675], ["O", 0.4727, 0.76, 0.8099], ["Al", 0.4279, 0.168, 0.8801], ["O", 0.0739, 0.8482, 0.7007], ["Si", 0.9503, 0.7081, 0.879], ["Al", 0.0751, 0.4049, 0.936], ["Al", 0.0562, 0.6982, 0.7874], ["Al", 0.3527, 0.5101, 0.6654], ["N", 0.8754, 0.8142, 0.8685], ["O", 0.8217, 0.3516, 0.8322], ["Al", 0.0058, 0.3204, 0.6662], ["Al", 0.8341, 0.978, 0.6668], ["Al", 0.6493, 0.1648, 0.9394], ["Al", 0.5036, 0.7249, 0.7713], ["O", 0.6898, 0.0095, 0.7964], ["N", 0.1799, 0.6047, 0.7041], ["O", 0.0022, 0.2897, 0.7976], ["O", 0.6233, 0.6905, 0.9083], ["O", 0.8729, 0.5247, 0.8829], ["O", 0.319, 0.0896, 0.8118], ["Al", 0.9688, 0.5171, 0.8384], ["Si", 0.6715, 0.6119, 0.6729], ["O", 0.0418, 0.522, 0.9584], ["O", 0.8847, 0.3438, 0.7516], ["O", 0.6768, 0.2349, 0.7906], ["N", 0.7377, 0.7756, 0.6859], ["Al", 0.6457, 0.3075, 0.8236], ["Al", 0.2968, 0.7064, 0.8255], ["O", 0.3507, 0.0017, 0.8631], ["O", 0.2328, 0.3116, 0.8074], ["N", 0.8249, 0.6351, 0.6535], ["N", 0.348, 0.8327, 0.9185], ["N", 0.3801, 0.7291, 0.7446], ["Al", 0.1619, 0.6463, 0.6662], ["O", 0.4604, 0.9871, 0.7711], ["N", 0.6696, 0.0829, 0.7395], ["Al", 0.1422, 0.306, 0.7704], ["Al", 0.3049, 0.9759, 0.7834], ["Al", 0.728, 0.4886, 0.725], ["O", 0.3494, 0.7363, 0.8632], ["Al", 0.8952, 0.7824, 0.8264], ["Al", 0.9217, 0.1126, 0.9405], ["O", 0.3257, 0.4571, 0.8868], ["Si", 0.6317, 0.084, 0.7748], ["Al", 0.8511, 0.1475, 0.8863], ["Al", 0.2958, 0.5487, 0.7258], ["N", 0.1844, 0.3346, 0.6544], ["Al", 0.1887, 0.6883, 0.9405], ["O", 0.8243, 0.7166, 0.9607], ["Al", 0.0054, 0.0529, 0.7252], ["N", 0.8434, 0.0233, 0.706], ["O", 0.3323, 0.8996, 0.7152], ["N", 0.5137, 0.0022, 0.96], ["O", 0.5542, 0.8648, 0.6986], ["Al", 0.2085, 0.2653, 0.882], ["O", 0.8119, 0.997, 0.9113], ["O", 0.8042, 0.1562, 0.9592], ["O", 0.5222, 0.5523, 0.6497], ["O", 0.1615, 0.5522, 0.9115], ["O", 0.5782, 0.3835, 0.7459], ["O", 0.8791, 0.156, 0.65], ["N", 0.663, 0.7959, 0.7485], ["Al", 0.3471, 0.2548, 0.8223], ["O", 0.3317, 0.1654, 0.6499], ["O", 0.2078, 0.17, 0.9108], ["O", 0.56, 0.5942, 0.8532], ["O", 0.5831, 0.422, 0.9046], ["N", 0.0406, 0.2006, 0.8607], ["O", 0.1264, 0.7918, 0.8698], ["O", 0.3261, 0.6838, 0.9628], ["Al", 0.0008, 0.8397, 0.9451], ["O", 0.8156, 0.6471, 0.7424], ["Al", 0.7457, 0.8461, 0.8871], ["O", 0.3275, 0.3256, 0.75], ["O", 0.61, 0.7922, 0.9601], ["O", 0.5903, 0.2702, 0.8603], ["Al", 0.8206, 0.4662, 0.6684], ["O", 0.1604, 0.1145, 0.703], ["O", 0.1279, 0.7794, 0.6501], ["O", 0.373, 0.4797, 0.7024], ["N", 0.9953, 0.4782, 0.6526], ["O", 0.9325, 0.7577, 0.7896], ["O", 0.0547, 0.9592, 0.8305], ["N", 0.4652, 0.1522, 0.9185], ["Al", 0.498, 0.9295, 0.7316], ["Al", 0.5076, 0.3182, 0.9402], ["Al", 0.9926, 0.813, 0.6663], ["N", 0.4821, 0.9987, 0.6545], ["O", 0.3312, 0.2397, 0.8605], ["Al", 0.3013, 0.8451, 0.8823], ["N", 0.0125, 0.0132, 0.9561], ["O", 0.2266, 0.9991, 0.753], ["O", 0.9255, 0.6525, 0.8402], ["O", 0.9707, 0.3139, 0.703], ["Al", 0.171, 0.154, 0.6652], ["N", 0.3544, 0.6869, 0.6538], ["Si", 0.2381, 0.7372, 0.7299], ["Al", 0.7139, 0.3676, 0.8887], ["O", 0.9722, 0.7474, 0.9135], ["O", 0.1632, 0.4526, 0.7501], ["N", 0.2195, 0.8131, 0.8088], ["Si", 0.7043, 0.8561, 0.714], ["Al", 0.5184, 0.5282, 0.8877], ["Si", 0.5051, 0.862, 0.664], ["N", 0.5337, 0.3843, 0.8102], ["Al", 0.6589, 0.8878, 0.8231], ["Al", 0.4736, 0.8281, 0.9466], ["Al", 0.4489, 0.3551, 0.7165], ["Al", 0.9554, 0.0082, 0.854], ["Al", 0.0984, 0.3283, 0.8296], ["O", 0.6514, 0.3118, 0.9589], ["O", 0.537, 0.4941, 0.9582], ["O", 0.9798, 0.528, 0.7984], ["Al", 0.3573, 0.9849, 0.9391], ["O", 0.6535, 0.8894, 0.6467], ["O", 0.9812, 0.2557, 0.9135], ["N", 0.1445, 0.5129, 0.8421], ["Al", 0.5746, 0.5738, 0.8173], ["N", 0.0903, 0.6914, 0.7483], ["O", 0.4192, 0.1775, 0.7025], ["O", 0.7395, 0.2252, 0.9025], ["Al", 0.8053, 0.7763, 0.7661], ["Al", 0.6556, 0.6686, 0.9459], ["Al", 0.0115, 0.4683, 0.7269], ["O", 0.953, 0.9031, 0.7452], ["Al", 0.9942, 0.7742, 0.7343], ["Al", 0.2043, 0.9337, 0.8373], ["N", 0.6167, 0.4703, 0.6938]]}, "definitions": "The barrier for holes is the channel's valence edge less the insulator's, and that for electrons is the insulator's conduction edge less the channel's. By our own rule, the glass's valence edge passes over one filled level for every 20 anions, which in oxides usually puts it 0.2 to 0.7 eV under the highest, and with nitrogen can put it further. Its conduction edge passes over up to as many empty levels that are spread over fewer than ten atoms.", "run_times": ["r²SCAN and HSE06 on the channel's crystal (4 atoms): 11 s on 16 vCPUs (Intel Xeon).", "melt, quench and vibrations of the glass with PET-MAD, 6 runs (129 atoms): 1,399 to 3,285 s each on 4 vCPUs (AMD EPYC, Intel Xeon).", "r²SCAN relaxation of the glass in the DFT code, 6 runs (129 atoms): 130 to 382 s each on 16 vCPUs (Intel Xeon).", "levels of the glass in the DFT code, once with HSE06 and twice with dielectric-dependent PBE0, 6 runs (129 atoms): 133 to 316 s each on 16 vCPUs (AMD EPYC, Intel Xeon).", "melt and quench of the insulator on the channel with PET-MAD, 10 runs (312 atoms): 1,296 to 5,108 s each on 16 vCPUs (AMD EPYC, Intel Xeon).", "r²SCAN relaxation of the stack in the DFT code, 10 runs (402 atoms): 342 to 895 s each on 16 vCPUs (AMD EPYC, Intel Xeon)."]}